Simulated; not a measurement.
{"formula": "ZnGa2Se2S2", "space_group": "P1", "property": "large polarons", "method": {"name": "r²SCAN, by Fröhlich's model and Feynman's solution of it, from the band masses, the Born charges and the vibrations at Γ", "program": "dft", "known_error": "In our tests on six simple semiconductors and halides, the electrons' coupling lay within 20% of the value that follows from measurements in five (listed by Devreese, arXiv:cond-mat/0004497) and was half of it in CuCl (whose measured phonon we took from memory), and holes, edges of d or f bands and compounds of Pb, Bi or Po weren't tested."}, "notes": ["Spin–orbit coupling is left out. Where an edge is made of the levels of Se, other than s levels, it can change that carrier's mass severalfold, and the other values change with the mass.", "Masses are in electron masses, at the polar phonons' energy from each band edge, and α is the Fröhlich coupling. The model leaves out short-range forces, which can trap a carrier whatever its α.", "The remaining notes are on the crystal's structure and ground state.", "The gap in r²SCAN is typically 20 to 30% too narrow, by our tests."], "structure": {"cell": {"a": 5.427, "b": 5.458, "c": 6.532, "alpha": 113.81, "beta": 114.32, "gamma": 90.05}, "sites": [["Zn", "1a", 0, 0, 0], ["Ga", "1a", 0.2604, 0.7597, 0.4988], ["Ga", "1a", 0.4989, 0.518, 0.9976], ["Se", "1a", 0.1065, 0.1421, 0.7287], ["Se", "1a", 0.8692, 0.3859, 0.269], ["S", "1a", 0.3841, 0.8827, 0.2522], ["S", "1a", 0.6221, 0.63, 0.745]], "relaxed_in": "r²SCAN", "starting_structure": "a calculated one from the Open Quantum Materials Database"}, "values": {"electron_frohlich_coupling": 0.504, "electron_polaron_binding_meV": 18, "electron_polaron_mass_m_e": 0.23, "hole_frohlich_coupling": 1.07, "hole_polaron_binding_meV": 37, "hole_polaron_mass_m_e": 0.82, "mean_longitudinal_polar_phonon_meV": 35}, "ground_state": {"method": "r²SCAN", "program": "dft", "energy_above_hull_meV_per_atom": 5, "magnetic_order": "none"}, "notes_on_the_results": {"notes": ["ε∞ is 6.11 and ε₀ is 9.22, and 1/ε∞ − 1/ε₀, as a mean over directions, is 0.0551. The longitudinal polar modes that screen most lie between 20 and 46 meV.", "Electrons, at Γ: the conductivity mass is 0.21, and α uses ⟨√m⟩² = 0.21. Summed over the polar modes, α is 0.50, and with a mean phonon of 35 meV the length √(ħ/2mω) is 23.0 Å. The polaron is bound by 17.6 meV, and its mass is 0.23.", "Holes, at Γ: the conductivity mass is 0.60, and α uses ⟨√m⟩² = 0.89. Summed over the polar modes, α is 1.07, and with a mean phonon of 34 meV the length √(ħ/2mω) is 11.1 Å. The polaron is bound by 37.2 meV, and its mass is 0.82. With the band's anisotropy, the coupling adds to the polaron's mass, to first order, as α = 1.68 would in a round band. By direction and band, the masses run from about 0.16 to 11 or more, so one mass stands for them only roughly.", "Each band within 0.12 eV of an edge is calculated out to 0.4 Å⁻¹ from it, and interpolated smoothly between the calculated directions. The conductivity mass is from the carriers' mean squared speed in those bands, by Boltzmann's weights. Their kT is set to two fifths of the phonons' energy, so that a parabolic band's current would be carried at that energy.", "For the coupling and the range of masses, a band is taken as a parabola in each direction, which understates α and the polaron's mass where it flattens further out. Where it doesn't reach the phonons' energy, the parabola is fitted where it comes nearest to that, and is rough. In the coupling, a split-off band counts by its Boltzmann factor at 300 K, or is left out if it's over 0.04 eV away and flat in some direction. A polaron's mass is the conductivity mass times the factor that Feynman's whole solution gives for the ellipsoid that best fits its band."]}, "run_times": {"this_property": ["r²SCAN DFPT Γ-point phonons, permittivity and Born charges with their ground state (7 atoms, 100 k-points, further k-points of its own for the field's response): 67 s on 16 vCPUs (AMD EPYC).", "r²SCAN single point with band energies (7 atoms, 72 k-points, bands at 189 k-points): 10 s on 16 vCPUs (Intel Xeon).", "r²SCAN single point with band energies (7 atoms, 72 k-points, bands at 190 k-points): 61 s on 4 vCPUs (Intel Xeon).", "Together these used 25 vCPU-minutes."]}}